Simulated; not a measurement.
{"material": "P6/mmm SrPd₅(0001) on Fm-3m HoS(100)", "family": "joints between two conductors", "design": {"substrate": "HoS", "film": "SrPd5", "fit": 1}, "method": "One abrupt interface between two stoichiometric slabs in vacuum, at 0 K, with the film strained to the substrate. Indices are on the axes of each space group's standard setting. Each crystal was relaxed beforehand in r²SCAN+rVV10 in VASP. The learned potential PET-MAD ranked its faces and endings, and with D3 chose the arrangement, and but for magnetic metals and some other magnets set the film's thinning and inner displacements and each slab's far face, which DFT holds as they are. r²SCAN+rVV10 in our DFT code (PAW, 480 eV, dipole correction) relaxed up to 6 Å on each side of the interface, and the same atoms of each slab alone, for up to three pairs of endings. The values are those of the pair with the highest work of separation less the cost of its two cuts, which is the potential's less what the bare slabs gain in DFT.", "check_against_measurements": {"summary": "The works were compared with published values for 30 pairs. The 6 pairs of solid elements, whose values rest on estimated surface energies, were 0.27 J/m² off (root mean square), but the 24 of a metal on a carbide, nitride or boride, mostly measured as liquid drops and then raised by 28% (the median by which the solid metals' calculated surface energies exceed their liquids' measured surface tensions), were 1.3 J/m² too high on average, and their differences hardly beat predicting none (1.15 against 1.26 J/m²). The work functions of 41 faces, nearly all of elements, were 0.31 eV off, and 0.11 eV too low on average. Works between other compounds, and the distance, are unchecked. About a fifth of the library was added after this comparison: most of its magnets, ordered alloys and semimetals, every crystal of over 24 atoms, and those with Pr, Nd or a noble gas.", "properties": {"work of separation": {"bar": "missed, with an error in a change of 1.18 J/m², against a bar of 0.45 and 1.44 for predicting no change", "least_change_taken_as_resolved": "1.45 J/m²"}, "contact potential": {"bar": "missed, with an error in a change of 0.41 eV, against a bar of 0.30 and 0.82 for predicting no change", "least_change_taken_as_resolved": "0.45 eV"}}}, "warnings": ["The 4f electrons of Ho are held in the core, as for a trivalent atom, by pslibrary's PAW files with an added f projector that was set by agreement with VASP.", "Nothing tests how far the two crystals would react in time, or whether this interface could be grown. Other faces, endings or oxygen contents can give very different values."], "caution": "Some of these results are doubtful; see the notes after them.", "substrate": {"formula": "HoS", "space_group": "Fm-3m", "lattice_lengths_A": [5.457, 5.457, 5.457], "face": "(100)", "cells_in_the_ending": 1, "outer_planes_before_relaxing": "HoS, HoS at 2.7 Å", "on_the_relaxed_bare_face": "each element's outermost atom lies at a depth of 0.0 Å for S and 0.4 Å for Ho", "bare_work_function_eV": 2.4}, "film": {"formula": "SrPd5", "space_group": "P6/mmm", "lattice_lengths_A": [5.387, 5.387, 4.39], "face": "(0001)", "cells_in_the_ending": 1, "outer_planes_before_relaxing": "Pd₃, SrPd₂ at 2.2 Å", "on_the_relaxed_bare_face": "each element's outermost atom lies at a depth of 0.0 Å for Pd and 2.1 Å for Sr", "note": "The lattice lengths are the unstrained crystal's, and the bare levels the strained film's.", "bare_work_function_eV": 5.1}, "fit": "3 cells of SrPd₅(0001) on 5 of HoS(100), with [11-20] along [001], in 74.5 Å² and 104 atoms; the film is strained by +1.3% and −2.5% in the plane and +0.7% along its normal", "values": {"work_of_separation_J_per_m2": 2.82, "shortest_distance_across_A": 2.56, "contact_potential_eV": 2.69}, "standard_errors": {}, "definitions": {"work_of_separation_J_per_m2": "The energy to part the interface into two relaxed slabs, with the film still strained.", "shortest_distance_across_A": "The shortest distance between an atom of the substrate and one of the film.", "contact_potential_eV": "The film's work function less the substrate's, on the bare faces that join."}, "search": ["the learned potential PET-MAD, with D3's dispersion, relaxed 32 placings of 2 pairs of endings, and has a work of separation of 2.91 J/m² for this one", "HoS ends, before relaxing and in one cell of its face, in HoS, HoS at 2.7 Å", "SrPd₅ ends, before relaxing and in one cell of its face, in Pd₃, SrPd₂ at 2.2 Å", "the potential has no spin, and was given Y in place of Ho"], "other_endings": ["in the same DFT with SrPd₅ ending in SrPd₂, Pd₃ at 2.2 Å, which ranks 0.80 J/m² behind: contact potential +1.51 eV and work of separation 2.03 J/m², with a bare work function of 3.92 eV for SrPd₅ and Pd–S nearest across (its joined cell's furthest atom, of Sr, moved 0.71 Å)"], "bonding": "shortest distance across 2.56 Å (Pd–Ho, the film's atom first); contacts within 1.17 times their covalent radii and 0.7 Å of both atoms' shortest: Pd–Ho 22.8 per nm² at 2.56–3.32 Å, Pd–S 1.3 per nm² at 2.71 Å", "structure": {"cell_A": [[3.859, 3.859, 0.0], [-11.576, 7.718, 0.0], [0.0, 0.0, 38.4]], "symbols": "Ho S Ho S Ho S Ho S Ho S Ho S Ho S Ho S Ho S Ho S Ho S Ho S Ho S Ho S Ho S Ho S Ho S Ho S Ho S Ho S Ho S Ho S Ho S Ho S Ho S Sr Pd Pd Pd Pd Pd Sr Pd Pd Pd Pd Pd Sr Pd Pd Pd Pd Pd Sr Pd Pd Pd Pd Pd Sr Pd Pd Pd Pd Pd Sr Pd Pd Pd Pd Pd Sr Pd Pd Pd Pd Pd Sr Pd Pd Pd Pd Pd Sr Pd Pd Pd Pd Pd", "substrate_atoms": 50, "positions_from_the_learned_potential_A": [[-7.72, 7.72, 6.99], [-5.79, 9.65, 6.67], [-5.79, 9.65, 9.55], [-7.72, 7.72, 9.62], [-7.72, 7.72, 12.34], [-5.79, 9.65, 12.34], [-5.79, 9.64, 15.06], [-7.72, 7.71, 15.17], [-7.76, 7.73, 18.36], [-5.78, 9.6, 17.77], [-3.86, 3.86, 6.99], [-1.93, 5.79, 6.67], [-1.93, 5.79, 9.55], [-3.86, 3.86, 9.62], [-3.86, 3.86, 12.34], [-1.93, 5.79, 12.34], [-1.92, 5.79, 15.11], [-3.86, 3.86, 15.12], [-4.05, 3.77, 19.19], [-1.93, 5.77, 17.82], [-3.86, 7.72, 6.99], [-5.79, 5.79, 6.67], [-5.79, 5.79, 9.55], [-3.86, 7.72, 9.62], [-3.86, 7.72, 12.34], [-5.79, 5.79, 12.34], [-5.77, 5.79, 15.09], [-3.85, 7.72, 15.18], [-3.83, 7.69, 18.33], [-5.75, 5.76, 17.79], [-0.0, 0.0, 6.99], [1.93, 1.93, 6.67], [-9.65, 9.65, 9.55], [-0.0, 0.0, 9.62], [0.0, 0.0, 12.34], [1.93, 1.93, 12.34], [1.93, 1.93, 15.06], [3.85, 3.86, 15.18], [-7.73, 11.54, 18.31], [1.87, 1.94, 17.77], [-0.0, 3.86, 6.99], [-1.93, 1.93, 6.67], [-1.93, 1.93, 9.55], [-0.0, 3.86, 9.62], [-0.0, 3.86, 12.34], [-1.93, 1.93, 12.34], [-1.93, 1.95, 15.1], [0.0, 3.87, 15.17], [0.01, 3.89, 18.48], [-1.96, 1.99, 17.8], [0.89, 2.44, 31.43], [-8.52, 7.99, 31.73], [-7.7, 11.04, 31.73], [-10.04, 7.58, 29.5], [-7.47, 6.94, 29.5], [-8.11, 9.51, 29.5], [0.89, 2.43, 27.25], [-8.54, 8.01, 27.31], [-7.68, 11.01, 27.32], [-10.04, 7.59, 25.11], [-7.47, 6.94, 25.11], [-8.1, 9.52, 25.12], [0.91, 2.47, 22.95], [-8.53, 8.07, 22.92], [-7.68, 11.02, 22.9], [-10.07, 7.64, 20.66], [-7.56, 6.84, 20.79], [-8.07, 9.48, 20.62], [-5.54, 8.87, 31.43], [-3.38, 6.71, 31.73], [-6.42, 5.89, 31.73], [-4.9, 6.29, 29.5], [-2.33, 5.65, 29.5], [-2.97, 8.22, 29.5], [-5.54, 8.87, 27.25], [-3.4, 6.72, 27.31], [-6.4, 5.86, 27.32], [-4.89, 6.3, 25.14], [-2.33, 5.65, 25.12], [-2.98, 8.22, 25.08], [-5.51, 8.9, 22.95], [-3.45, 6.57, 22.85], [-6.3, 5.93, 22.93], [-4.92, 6.35, 20.58], [-2.34, 5.64, 20.49], [-2.83, 8.2, 20.79], [-4.25, 3.73, 31.43], [-2.09, 1.56, 31.73], [-1.27, 4.6, 31.73], [0.25, 5.01, 29.5], [2.82, 4.36, 29.5], [-1.68, 3.08, 29.5], [-4.26, 3.72, 27.25], [-2.11, 1.58, 27.31], [-1.25, 4.58, 27.32], [0.25, 4.99, 25.08], [2.83, 4.36, 25.12], [-1.68, 3.08, 25.14], [-4.32, 3.65, 23.15], [-2.02, 1.64, 22.94], [-1.42, 4.54, 22.89], [0.22, 5.19, 20.84], [2.71, 4.29, 20.7], [-1.59, 3.07, 20.65]], "relaxed_positions_A": [[-7.72, 7.72, 6.99], [-5.79, 9.65, 6.67], [-5.79, 9.65, 9.55], [-7.72, 7.72, 9.62], [-7.72, 7.72, 12.34], [-5.79, 9.65, 12.34], [-5.8, 9.64, 15.07], [-7.73, 7.71, 15.16], [-7.79, 7.74, 18.35], [-5.79, 9.6, 17.75], [-3.86, 3.86, 6.99], [-1.93, 5.79, 6.67], [-1.93, 5.79, 9.55], [-3.86, 3.86, 9.62], [-3.86, 3.86, 12.34], [-1.93, 5.79, 12.34], [-1.94, 5.79, 15.1], [-3.86, 3.87, 15.08], [-4.07, 3.77, 19.22], [-1.92, 5.82, 17.77], [-3.86, 7.72, 6.99], [-5.79, 5.79, 6.67], [-5.79, 5.79, 9.55], [-3.86, 7.72, 9.62], [-3.86, 7.72, 12.34], [-5.79, 5.79, 12.34], [-5.79, 5.79, 15.08], [-3.86, 7.72, 15.15], [-3.84, 7.7, 18.35], [-5.77, 5.77, 17.74], [-0.0, 0.0, 6.99], [1.93, 1.93, 6.67], [-9.65, 9.65, 9.55], [-0.0, 0.0, 9.62], [0.0, 0.0, 12.34], [1.93, 1.93, 12.34], [1.92, 1.93, 15.06], [3.84, 3.86, 15.16], [-7.75, 11.55, 18.31], [1.84, 1.96, 17.74], [-0.0, 3.86, 6.99], [-1.93, 1.93, 6.67], [-1.93, 1.93, 9.55], [-0.0, 3.86, 9.62], [0.0, 3.86, 12.34], [-1.93, 1.93, 12.34], [-1.94, 1.94, 15.09], [-0.01, 3.87, 15.13], [-0.02, 3.93, 18.47], [-1.97, 2.0, 17.74], [0.91, 2.43, 31.42], [-8.51, 7.99, 31.71], [-7.69, 11.03, 31.72], [-10.03, 7.57, 29.49], [-7.45, 6.93, 29.49], [-8.1, 9.5, 29.49], [0.91, 2.43, 27.23], [-8.53, 8.0, 27.3], [-7.67, 11.0, 27.3], [-10.02, 7.59, 25.09], [-7.46, 6.93, 25.1], [-8.07, 9.51, 25.1], [0.94, 2.47, 22.92], [-8.51, 8.05, 22.88], [-7.66, 11.04, 22.87], [-10.05, 7.69, 20.61], [-7.55, 6.8, 20.72], [-7.98, 9.47, 20.6], [-5.52, 8.86, 31.42], [-3.36, 6.7, 31.71], [-6.4, 5.88, 31.72], [-4.88, 6.29, 29.49], [-2.31, 5.64, 29.49], [-2.95, 8.22, 29.49], [-5.53, 8.86, 27.23], [-3.38, 6.72, 27.3], [-6.38, 5.86, 27.3], [-4.88, 6.3, 25.13], [-2.31, 5.64, 25.11], [-2.97, 8.21, 25.06], [-5.49, 8.89, 22.89], [-3.44, 6.53, 22.83], [-6.29, 5.94, 22.9], [-4.89, 6.37, 20.55], [-2.33, 5.6, 20.44], [-2.76, 8.17, 20.77], [-4.24, 3.72, 31.42], [-2.08, 1.56, 31.71], [-1.26, 4.6, 31.72], [0.26, 5.0, 29.49], [2.84, 4.36, 29.49], [-1.66, 3.07, 29.49], [-4.24, 3.71, 27.23], [-2.1, 1.57, 27.3], [-1.24, 4.57, 27.3], [0.26, 4.99, 25.06], [2.84, 4.35, 25.12], [-1.66, 3.07, 25.13], [-4.32, 3.63, 23.16], [-1.97, 1.62, 22.91], [-1.43, 4.52, 22.86], [0.23, 5.2, 20.83], [2.69, 4.25, 20.63], [-1.54, 3.05, 20.6]], "largest_force_eV_per_A": 0.05}, "notes_on_the_results": {"known_limit": "Where our DFT code holds a lanthanide's 4f shell in the core, it uses pslibrary's PAW files with an added f projector. That projector was set by agreement with VASP, so a repeat in VASP isn't wholly independent. ", "warnings": ["The joined cell has rearranged, moving an atom of Ho in HoS by 1.5 Å, and another search could end elsewhere."]}, "run_times": ["structure search with the learned potential PET-MAD and D3 (104 atoms): 185 s on 16 vCPUs (AMD EPYC).", "r²SCAN+rVV10 relaxation of a slab in our DFT code, 5 runs (50 to 104 atoms): 61 to 454 s each on 16 vCPUs (AMD EPYC, Intel Xeon).", "r²SCAN+rVV10 single point of a slab in our DFT code, 5 runs (50 to 104 atoms): 48 to 555 s each on 16 vCPUs (AMD EPYC, Intel Xeon)."]}